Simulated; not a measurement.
{"formula": "Mg2Co3Sb", "space_group": "R-3m", "property": "Mössbauer parameters", "of": {"nucleus": "121Sb"}, "method": {"name": "r²SCAN", "program": "dft", "known_error": "In our tests its isomer shifts missed 16 measured ones by 0.5 mm/s on average, and its quadrupole couplings missed 83 measured ones of various elements, three of them Sb's, by 10% in the median."}, "notes": ["The parameters are for atoms at rest. Velocities are for the γ ray of 37.13 keV. The coupling is eQVzz, for the ground level's tabulated quadrupole moment Q of −543 mb (Stone, IAEA, INDC(NDS)-0833, 2021).", "The hyperfine field rests on the calculated magnetic order, leaves out its orbital and dipolar parts, and isn't given as a value. At Sb in Pd₂MnSb it was 15% too large (Phys. Rev. C 13, OSTI 7362589).", "The isomer shift is against InSb, from the density at the nucleus by a straight line that is fitted to the measured shifts of 16 sites. In our tests that line put InSb itself at +0.47 mm/s, and not at zero. How well it ranks similar crystals hasn't been tested.", "Spin–orbit coupling is left out, which can move the gradients at and beside Sb. In our tests it moved some heavy elements' by next to nothing, and Bi's in Bi₂Se₃ by over half.", "The gradients are those of the magnetic state, whose order, uneven filling of the orbitals or slight distortion can give a site a gradient or an asymmetry that the structure's symmetry forbids.", "The remaining notes are on the crystal's structure and ground state.", "r²SCAN puts the magnetic metals Cr, Fe and Co too low in energy beside many of their compounds, so one that has been made can seem unstable, most of all where that element is among its competing phases.", "r²SCAN can give a metal moments that are too large, or that the real one lacks, and can choose the wrong order."], "structure": {"cell": {"a": 5.032, "c": 12.588}, "sites": [["Mg", "6c", 0, 0, 0.3846], ["Co", "9d", 0.5, 0, 0.5], ["Sb", "3a", 0, 0, 0]], "relaxed_in": "r²SCAN", "starting_structure": "a guess, made by putting other elements into a structure that a learned potential had relaxed, and scaling its cell"}, "values": {"sites": {"Sb": {"isomer_shift_mm_per_s": 2.53, "quadrupole_coupling_mm_per_s": 4.29, "Vzz_1e21_V_per_m2": -9.78, "asymmetry": 0, "Vzz_axis": "along c", "contact_hyperfine_field_T": null}}}, "ground_state": {"method": "r²SCAN", "program": "dft", "energy_above_hull_meV_per_atom": 223, "magnetic_order": "antiferromagnetic"}, "notes_on_the_results": {"notes": ["At Sb the calculation gives a contact hyperfine field of zero.", "By Löwdin's projections, Sb's valence shell holds 1.66 s and 4.15 p electrons, of which the p orbital along the axis of Vzz holds 1.33 electrons, and the two across it 1.41 each on average. These counts move charge from anions to cations, so they compare only between sites with like neighbours, and to about 0.03 electron. In our tests an imbalance of under 0.2 electron followed the gradient poorly. In a few test crystals an s electron was worth about −19 mm/s of shift, and a p electron +1."]}, "run_times": {"this_property": ["r²SCAN single point with electric field gradients, 2 runs (12 atoms, spin-polarised): 19 s (500 k-points) and 35 s (1,323 k-points) on 16 vCPUs (AMD EPYC).", "r²SCAN single point (12 atoms, 512 k-points, spin-polarised): 24 s on 16 vCPUs (AMD EPYC).", "Together these used 21 vCPU-minutes."]}}